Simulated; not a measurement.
{"formula": "BaRuSb2", "space_group": "Cmcm", "property": "optical response and colour of a metal", "method": {"name": "r²SCAN+rVV10", "program": "dft", "known_error": "In our tests on 21 metals, its reflectance near 633 nm missed the measured one by 4 percentage points in the median, but by 19 to 28 in copper, TiN and AuAl₂, and in an earlier test by 38 in VN."}, "notes": ["The spectrum is that of independent particles, without local fields or spin–orbit coupling. The free electrons' damping isn't calculated, but taken as 0.1 eV. The transitions between bands are smeared by 0.1 eV, and their lifetimes, which would smooth peaks and dips, are left out.", "A reflectance is a flat surface's at normal incidence, and the colour is that of its mirror reflection in daylight. They and ε are means over polarisations. The film is free-standing and has that mean ε, and the sunlight is AM1.5G. The sphere is far smaller than the wavelength, and a value for a range is a mean over photon energy.", "The lowest plasmon is taken as the first energy at which ε₁ rises through zero with an ε₂ under 2, or under 5 if that zero is sharp. The strongest peak of energy loss can lie far higher. Over 8 eV ε₁ often grazes zero, so the plasmon can be many eV wide, and another zero could have counted. Its energy hasn't been tested against measurement."], "values": {"unscreened_plasma_energy_of_free_electrons_eV": 3.66, "least_unscreened_plasma_energy_over_polarisations_eV": 2.92, "polarisation_of_plasmon_and_onset": "along a", "lowest_plasmon_eV": 12.57, "interband_onset_eV": null, "reflectance_percent": {"450 nm": 40, "550 nm": 42, "633 nm": 41, "650 nm": 42}, "permittivity_at_633_nm": {"ε1": 1.2, "ε2": 12}, "interband_ε2": {"0.5 eV": 42, "0.75 eV": 32, "1 eV": 22, "1.25 eV": 15, "1.5 eV": 13, "2 eV": 12, "3 eV": 5.9, "5 eV": 8.8}, "colour_CIELAB": {"L*": 71, "a*": -3, "b*": 3, "C*": 4}, "sunlight_absorbed_by_an_opaque_piece_percent": 49, "daylight_through_a_10_nm_film_percent": 36, "width_of_hyperbolic_range_eV": 0.0, "absorption_of_a_small_sphere_in_water_um2_per_um3": {"400 to 700 nm": 21, "700 to 1350 nm": 10}, "mean_interband_ε2_from_800_to_2500_nm": 23}, "structure": {"cell": {"a": 4.818, "b": 18.463, "c": 4.872}, "sites": [["Ba", "4c", 0, 0.1061, 0.25], ["Ru", "4c", 0, 0.3124, 0.25], ["Sb", "4c", 0, 0.45, 0.25], ["Sb", "4c", 0, 0.7486, 0.25]], "relaxed_in": "r²SCAN+rVV10", "starting_structure": "a calculated one from the Alexandria database"}, "ground_state": {"method": "r²SCAN+rVV10", "program": "dft", "energy_above_hull_meV_per_atom": 86, "magnetic_order": "none"}, "notes_on_the_results": {"notes": ["The free electrons' plasma energy is 3.66 eV (4.2 along a, 2.9 along b and 3.7 along c). The plasmon is given for light polarised along a, where the crystal conducts best. That polarisation's ε₁ first rises through zero at 1.70 eV, but with an ε₂ of 6.8 that is too damped to count as a plasmon. The lowest zero that is sharp, or has little loss, is the plasmon at 12.57 eV.", "Up to 8 eV, the mean ε₂ of the transitions between bands has a local peak of 9.6 at 5.5 eV. For light polarised along a, the ε₂ of the transitions between bands is already over 1 at 0.3 eV, the lowest energy that is looked at, so no onset is given. A clear window, in which it stays under 1 just above the plasmon, is looked for only where the plasmon lies under 5 eV.", "At 633 nm, by axis, ε is 1.6 + 6.0i along a, 0.70 + 18i along b and 1.2 + 12i along c. Depending on the polarisation, it reflects 29% along a, 51% along b and 43% along c, a contrast of 22 points.", "Between 0.5 and 5 eV, a small sphere of it in water absorbs with its most prominent peak at 2.94 eV, where its cross-section for each volume is 33 μm² per μm³ and ε is −2.5 + 5.7i for the polarisation that absorbs most. By 5 eV that cross-section has risen further, to 49. The sphere's plasmon needs ε₁ near −3.5 and a small ε₂.", "From 2.10 eV to 3.09 eV, ε₁ is negative for one polarisation and positive for another, and that is the widest of several such stretches. But to count as hyperbolic it has to be larger in size than ε₂ in both, and no such range is 0.05 eV wide. Within that stretch it comes nearest at 2.76 eV, where ε is 4.6 + 4.6i along a, −5.6 + 7.9i along b and 0.10 + 8.4i along c."]}, "run_times": {"this_property": ["r²SCAN+rVV10 single point with independent-particle optics (8 atoms, 270 k-points, 135-point k-mesh for the optics, 138 bands, k·p interpolation between the k-points): 78 s on 4 vCPUs (AMD EPYC)."]}}